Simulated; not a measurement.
{"formula": "Ba3Tc2O9", "space_group": "R-3m", "property": "relaxed structure and formation energy", "method": {"name": "r²SCAN", "program": "dft", "known_error": "On oxides and halides in our tests, it missed measured formation enthalpies by 0.07 eV per atom and volumes by 1% on average. Its competing phases and elements may have used any of our builds. Put on one zero, their energies agreed within 0.13 meV per atom in nine of ten, but about one magnetic run in fifty ended in another state."}, "notes": ["A learned potential took the relaxation's first steps, and DFT finished it. No distortion of lower symmetry was looked for, except any that an order of spins or orbitals brings, so the crystal may be unstable against one.", "The hull is built from a list of measured and predicted phases of these elements, in the same method. Most of those were relaxed by a learned potential and then loosely by DFT, which in a few left the potential's cell as it was.", "In our tests the cohesive energies of 22 transition metals missed by 0.4 eV per atom on average, and a compound carries its elements' errors in proportion.", "The density takes Tc's mass number as 98.", "The states at the Fermi level are averaged over about 0.1 eV.", "A label such as Ba1 counts that element's sites, in the structure's order.", "The formation energy is relative to bcc Ba, hcp Tc and O₂ molecules.", "Our list of phases has no other structure of this formula, so none was compared.", "Technetium has no stable isotope, so this crystal is radioactive.", "Without a U, r²SCAN can turn an insulating oxide or halide with moments into a metal.", "r²SCAN can give a metal moments that are too large, or that the real one lacks, and can choose the wrong order."], "caution": "Some of these results are doubtful; see the notes after them.", "structure": {"cell": {"a": 5.701, "c": 20.692}, "sites": [["Ba", "3a", 0, 0, 0], ["Ba", "6c", 0, 0, 0.2145], ["Tc", "6c", 0, 0, 0.3933], ["O", "9e", 0.5, 0, 0], ["O", "18h", 0.1577, 0.8423, 0.5619]], "relaxed_in": "r²SCAN", "before_relaxation": {"source": "a guess, made by putting other elements into another crystal's structure, and relaxing or resizing it with learned potentials", "space_group": "R-3m", "cell": {"a": 5.689, "c": 20.743}, "sites": [["Ba", "3a", 0, 0, 0], ["Ba", "6c", 0, 0, 0.2122], ["Tc", "6c", 0, 0, 0.3916], ["O", "9e", 0.5, 0, 0], ["O", "18h", 0.1571, 0.8429, 0.5624]]}}, "values": {"formation_energy_eV_per_atom": -2.376, "energy_above_hull_meV_per_atom": 0, "cohesive_energy_eV_per_atom": 5.53, "band_gap_eV": 0.0, "states_at_fermi_level_per_eV_per_atom": 0.29, "unenhanced_sommerfeld_coefficient_mJ_per_K2_per_mol_of_atoms": 0.68, "density_g_per_cm3": 6.43, "volume_Å3_per_atom": 13.87, "magnetic_order": "ferromagnetic", "kind_of_order_is_decided_in_this_method": true, "net_moment_μB_per_formula_unit": 2.0, "dimensions_of_bonding": 3, "is_polar": false, "nearest_neighbours_Å": {"Tc–O": 1.81, "Ba–O": 2.78}, "neighbours": {"Ba1": "12 O (6 at 2.78 and 6 at 2.85 Å) [BaO₁₂ cuboctahedron]", "Ba2": "12 O (3 at 2.86, 6 at 2.87 and 3 at 2.96 Å) [BaO₁₂ anticuboctahedron]", "Tc": "6 O (3 at 1.81 and 3 at 2.06 Å) [TcO₆ octahedron, uneven bonds, angles 88 to 96°]", "O1": "2 Tc at 2.06 Å (180° apart) and 4 Ba (2 at 2.85 and 2 at 2.96 Å)", "O2": "1 Tc at 1.81 Å and 4 Ba (1 at 2.78, 1 at 2.86 and 2 at 2.87 Å)"}, "shortest_distances_of_other_pairs_Å": {"Ba–Tc": 3.51, "Ba–Ba": 3.84}, "lowest_mixture_of_other_formulas": [{"formula": "Ba2TcO5", "space_group": "Pnma", "share_of_atoms": 0.571, "formation_energy_eV_per_atom": -2.466, "structure_is_by_analogy": true}, {"formula": "BaTcO4", "space_group": "I4_1/a", "share_of_atoms": 0.429, "formation_energy_eV_per_atom": -2.254, "structure_is_from": "OQMD"}], "energy_above_that_mixture_meV_per_atom": -1}, "notes_on_the_results": {"notes": ["Through its 12 O, Ba1 shares faces with 8 Ba and 6 Tc, and corners with 6 Ba. Through its 12 O, Ba2 shares faces with 7 Ba and 4 Tc, and corners with 9 Ba and 3 Tc. Through its 6 O, Tc shares faces with 7 Ba, and corners with 3 Ba and 3 Tc (Tc–O–Tc 180°).", "The relaxed crystal is itself among the listed phases, one built by analogy with a form of Ba₃Re₂O₉.", "The Tc ions lie on a symmetry axis and, by a rough count from the net moment, may have their d level partly filled. Uniform strains that split it led to no clearly lower state, but no run started from a Jahn–Teller distortion that alternates from ion to ion. So r²SCAN could have missed a gap that needs such a distortion, or an order of the orbitals or charges.", "It has no gap, as the valence and conduction bands overlap, by at least 0.59 eV."]}, "run_times": {"relaxation_and_ground_state": ["The learned potential PET-MAD, first guess at the structure, which DFT may not use (14 atoms): 11 s on 4 vCPUs (AMD EPYC).", "r²SCAN single point, 5 runs (14 atoms): from 7 s (196 k-points, light settings) to 25 s (196 k-points, spin-polarised, light settings) on 4 vCPUs, summing to 63 s.", "r²SCAN single point, 15 runs (spin-polarised): from 6 s (14 atoms, 256 k-points, light settings) to 2.0 min (56 atoms, 216 k-points) on 16 vCPUs, summing to 5.3 min.", "r²SCAN relaxation, 2 runs (spin-polarised): 11 s (14 atoms, 245 k-points, 6 steps) and 50 s (56 atoms, 48 k-points, 5 steps) on 16 vCPUs (AMD EPYC).", "r²SCAN single point (14 atoms, 196 k-points, spin-polarised, light settings): 62 s on 4 vCPUs (AMD EPYC).", "r²SCAN single point (14 atoms, 108 k-points, spin-polarised, light settings): 32 s on 16 vCPUs (Intel Xeon).", "r²SCAN single point with band energies, 5 runs (14 atoms, 864 k-points, spin-polarised): from 20 s (bands at 524 k-points) to 28 s (bands at 21 k-points) on 16 vCPUs, summing to 1.9 min.", "Together these used 2.5 vCPU-hours."]}}